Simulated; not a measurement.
{"formula": "Co4Ni15Cu", "space_group": "P4/mmm", "property": "relaxed structure and formation energy", "method": {"name": "r²SCAN", "program": "dft", "known_error": "On magnetic metals in our tests, it missed measured formation enthalpies by 0.08 eV per atom and volumes by 2% on average. Its competing phases and elements may have used any of our builds. Put on one zero, their energies agreed within 0.13 meV per atom in nine of ten, but about one magnetic run in fifty ended in another state."}, "notes": ["A learned potential took the relaxation's first steps, and DFT finished it. No distortion of lower symmetry was looked for, except any that an order of spins or orbitals brings, so the crystal may be unstable against one.", "The hull is built from a list of measured and predicted phases of these elements, in the same method. Most of those were relaxed by a learned potential and then loosely by DFT, which in a few left the potential's cell as it was.", "In our tests the cohesive energies of 22 transition metals missed by 0.4 eV per atom on average, and a compound carries its elements' errors in proportion.", "The states at the Fermi level are averaged over about 0.1 eV.", "A label such as Co1 counts that element's sites, in the structure's order.", "The formation energy is relative to ferromagnetic fcc Co (lower in r²SCAN than its usual form), ferromagnetic fcc Ni and fcc Cu.", "Our list of phases has no other structure of this formula, so none was compared.", "r²SCAN puts the magnetic metals Cr, Fe and Co too low in energy beside many of their compounds, so one that has been made can seem unstable, most of all where that element is among its competing phases. In our tests, the formation energies of CoSb, Co₂P, Zr₂Co, HfCo₂, FeGe, FeSi and Cr₃Si lay about 0.1 to 0.2 eV per atom above measured ones, but those of Pt's alloys with Cr or Fe (CrPt₃, FePt, FePt₃ and Fe₃Pt) lay about as far below.", "r²SCAN can give a metal moments that are too large, or that the real one lacks, and can choose the wrong order."], "values": {"formation_energy_eV_per_atom": 0.016, "energy_above_hull_meV_per_atom": 27, "cohesive_energy_eV_per_atom": 4.61, "band_gap_eV": 0.0, "states_at_fermi_level_per_eV_per_atom": 1.05, "unenhanced_sommerfeld_coefficient_mJ_per_K2_per_mol_of_atoms": 2.47, "density_g_per_cm3": 9.21, "volume_Å3_per_atom": 10.64, "magnetic_order": "ferromagnetic", "kind_of_order_is_decided_in_this_method": true, "net_moment_μB_per_formula_unit": 18.27, "dimensions_of_bonding": 3, "is_polar": false, "nearest_neighbours_Å": {"Co–Ni": 2.44, "Ni–Cu": 2.46, "Ni–Ni": 2.46}, "neighbours": {"Co1 and Co2": "12 Ni at 2.44 to 2.49 Å [cuboctahedron]", "Ni1": "4 Cu at 2.46 Å and 8 Ni at 2.49 Å [cuboctahedron]", "Ni2, Ni3, Ni4 and Ni6": "8 Ni at 2.46 to 2.48 Å and 4 Co at 2.46 to 2.49 Å [cuboctahedron]", "Ni5": "2 Co at 2.44 Å, 8 Ni (4 at 2.46, 2 at 2.47 and 2 at 2.49 Å) and 2 Cu at 2.49 Å [cuboctahedron]", "Cu": "12 Ni (4 at 2.46 and 8 at 2.49 Å) [cuboctahedron]"}, "shortest_distances_of_other_pairs_Å": {"Co–Cu": 3.48, "Co–Co": 3.48, "Cu–Cu": 3.48}, "lowest_mixture_of_other_formulas": [{"formula": "CoNi8", "space_group": "I4/mmm", "share_of_atoms": 0.707, "formation_energy_eV_per_atom": -0.007, "structure_is_from": "Alexandria"}, {"formula": "CoNi", "space_group": "Pmma", "share_of_atoms": 0.243, "formation_energy_eV_per_atom": -0.024, "structure_is_from": "our own calculations"}, {"formula": "Cu", "share_of_atoms": 0.05}], "energy_above_that_mixture_meV_per_atom": 27}, "structure": {"cell": {"a": 3.483, "c": 17.532}, "sites": [["Co", "2g", 0, 0, 0.1986], ["Co", "2g", 0, 0, 0.4006], ["Ni", "1c", 0.5, 0.5, 0], ["Ni", "2e", 0, 0.5, 0.5], ["Ni", "2h", 0.5, 0.5, 0.2007], ["Ni", "2h", 0.5, 0.5, 0.3995], ["Ni", "4i", 0, 0.5, 0.1012], ["Ni", "4i", 0, 0.5, 0.3002], ["Cu", "1a", 0, 0, 0]], "relaxed_in": "r²SCAN", "before_relaxation": {"source": "a calculated one from the Alexandria database", "space_group": "P4/mmm", "cell": {"a": 3.532, "c": 17.528}, "sites": [["Co", "2g", 0, 0, 0.1994], ["Co", "2g", 0, 0, 0.4004], ["Ni", "1c", 0.5, 0.5, 0], ["Ni", "2e", 0, 0.5, 0.5], ["Ni", "2h", 0.5, 0.5, 0.2013], ["Ni", "2h", 0.5, 0.5, 0.4001], ["Ni", "4i", 0, 0.5, 0.1021], ["Ni", "4i", 0, 0.5, 0.3006], ["Cu", "1a", 0, 0, 0]]}}, "notes_on_the_results": {"notes": ["The relaxed crystal is itself among the listed phases, one from Alexandria."]}, "run_times": {"relaxation_and_ground_state": ["The learned potential PET-OMat, first guess at the structure, which DFT may not use (20 atoms): 10 s on 4 vCPUs (AMD EPYC).", "r²SCAN single point, 2 runs (20 atoms): 11 s (50 k-points, spin-polarised) and 35 s (256 k-points, light settings) on 4 vCPUs.", "r²SCAN single point, 36 runs (spin-polarised): from 16 s (20 atoms, 256 k-points, light settings) to 5.5 min (40 atoms, 512 k-points) on 16 vCPUs, summing to 41 min.", "r²SCAN single point (20 atoms, 1,024 k-points, spin-polarised): 5 s on one H100 GPU.", "r²SCAN relaxation (20 atoms, 256 k-points, spin-polarised, 5 steps): 5 s on one H100 GPU.", "r²SCAN relaxation (40 atoms, 128 k-points, spin-polarised, 5 steps): 4.7 min on 16 vCPUs (Intel Xeon).", "r²SCAN single point, with its SCF unconverged, 8 runs (40 atoms, 128 k-points, spin-polarised, light settings): 15 to 43 min each on 16 vCPUs (Intel Xeon), summing to 3.4 h.", "r²SCAN single point, 10 runs (40 atoms, 128 k-points, spin-polarised, light settings): 35 min to 2.8 h each on 32 vCPUs (Intel Xeon), summing to 14 h.", "r²SCAN single point, 4 runs (40 atoms, 128 k-points, spin-polarised, light settings): 4.6 to 11 min each on 16 vCPUs, summing to 33 min.", "r²SCAN single point with band energies (20 atoms, 1,024 k-points, bands at 130 k-points, spin-polarised): 8.2 min on 4 vCPUs (Intel Xeon Platinum 8375C).", "Together these used 511 vCPU-hours and 11 s of an H100."]}}